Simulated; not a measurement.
{"formula": "Mn7C3", "space_group": "Pnma", "property": "plasma frequency and Fermi velocity", "method": {"name": "r²SCAN", "program": "The DFT code and BoltzTraP2 26.3.1", "known_error": "In our tests on 28 metals, its plasma frequencies missed the measured ones by 13% in the median and were mostly too high, most of all in the magnets Fe and FeSn, at 1.7 and 2.6 times the measured."}, "notes": ["BoltzTraP2 interpolated the bands from 630 irreducible k-points. The sums over the Fermi surface are at 300 K, without spin–orbit coupling. The plasma frequency is Drude's, unscreened. All electrons are taken to have one mean free path λ, which isn't calculated. Correlations that make electrons heavier are left out.", "These are the figures of the magnetic order that is given, and can change much with that order.", "The remaining notes are on the crystal's structure and ground state.", "r²SCAN can give a metal moments that are too large, or that the real one lacks, and can choose the wrong order.", "r²SCAN's large moments on Mn made several metals' volumes over 5% too large in our tests."], "caution": "The crystal's structure or ground state is in some doubt; see the notes after the results.", "structure": {"cell": {"a": 4.76, "b": 7.096, "c": 12.116}, "sites": [["Mn", "4c", 0.0843, 0.25, 0.1271], ["Mn", "4c", 0.2825, 0.25, 0.6943], ["Mn", "4c", 0.2703, 0.25, 0.9117], ["Mn", "8d", 0.0659, 0.0643, 0.307], ["Mn", "8d", 0.2505, 0.564, 0.0155], ["C", "4c", 0.468, 0.25, 0.0623], ["C", "8d", 0.0475, 0.0262, 0.86]], "relaxed_in": "r²SCAN", "starting_structure": "a measured one from the Crystallography Open Database"}, "values": {"plasma_frequency_eV": 1.48, "rms_fermi_velocity_1e5_m_per_s": 1.29, "resistivity_times_mean_free_path_1e-16_ohm_m2": 30.8, "lowest_plasma_frequency_eV": 1.13, "highest_plasma_frequency_eV": 1.85, "resistivity_times_mean_free_path_along_best_axis_1e-16_ohm_m2": 21.8, "resistivity_times_mean_free_path_along_worst_axis_1e-16_ohm_m2": 49.1}, "ground_state": {"method": "r²SCAN", "program": "dft", "energy_above_hull_meV_per_atom": 86, "magnetic_order": "antiferromagnetic"}, "notes_on_the_results": {"notes": ["The plasma frequency is 1.85 eV along b, 1.39 along a and 1.13 along c, with a root mean square of 1.48. On their own k-mesh, these sums have 0.52 states per eV and atom at the Fermi level.", "The resistivity times λ is 21.8 × 10⁻¹⁶ Ω m² along b, 32.1 along a and 49.1 along c, with a harmonic mean of 30.8.", "The remaining notes are on the crystal's structure and ground state.", "Its volume ends 8% larger than in the measured structure from which it began, which is beyond the usual error."]}, "run_times": {"this_property": ["r²SCAN single point with band energies, 13 runs (40 atoms, 210 k-points, spin-polarised): from 2.3 min (bands at 42 k-points) to 6.0 min (bands at 210 k-points) on 16 vCPUs (AMD EPYC), summing to 58 min.", "BoltzTraP2, band interpolation and Boltzmann transport, 4 runs (40 atoms): from 7 s (28 bands, 42 irreducible k-points) to 9 s (32 bands, 630 irreducible k-points) on 4 vCPUs (AMD EPYC), summing to 30 s.", "Together these used 16 vCPU-hours."]}}